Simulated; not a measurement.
{"formula": "NaY(CO3)2", "space_group": "C2/c", "property": "orbital make-up of the electronic states", "method": {"name": "r²SCAN, with Löwdin's projections of the states", "program": "our DFT code", "known_error": "In our tests on 61 crystals, our DFT code and VASP agreed within 0.05 eV on a centre and 1 point on a share nine times in ten, but another choice of orbitals often changes a share by 10 to 60% of itself, and typically moves a centre by 0.1 eV, or by 0.3 for an early metal's d and 0.7 for a metal's p."}, "notes": ["Our DFT code projects the states on free atoms' orbitals, made orthogonal by Löwdin's method, and our own script averages over energy, so counts and shares are approximate.", "A shell's centre is the mean energy of the middle 80% of its filled states, over all its element's atoms, and its marks are the means around their 10% and 90% points. Its count includes its share of the bonds, so a formally empty shell has one too.", "What a shell has below the lowest energy that is counted, as in the 2s bands of N, O and F, is left out, so its count can be short.", "Energies are from the valence-band top, and states are counted down to −12 eV. A shell may have gaps between its marks, so its centre is a mean and needn't be a level. Weight in a distant band can pull a mark far out, and the centre too.", "The shares of the highest filled and the lowest empty state are means over any states that are degenerate with them. Those within 0.3 eV can differ, since a flatter band nearby can outweigh that state.", "The rest of the states lies in shells that aren't named, such as most elements' outer s, or in no orbital, as between the atoms. Most metals' empty p shells aren't projected on, so their neighbours' counts and shares take in part of that weight.", "The d shell of Y is wide enough to take in part of the neighbours' states, so its weight in the filled states can be too high.", "The remaining notes are on the crystal's structure and ground state.", "The gap in r²SCAN is typically 20 to 30% too narrow, by our tests."], "values": {"filled_shells": {"Y 4d": {"electrons_per_atom": 1.2, "centre_eV": -4.17, "lower_mark_eV": -7.9, "upper_mark_eV": -1.2}, "C 2p": {"electrons_per_atom": 1.4, "centre_eV": -6.06, "lower_mark_eV": -6.7, "upper_mark_eV": -5.4}, "O 2p": {"electrons_per_atom": 4.8, "centre_eV": -3.2, "lower_mark_eV": -7.1, "upper_mark_eV": -0.8}}, "shares_within_0.3_eV_of_the_valence_band_top_percent": {"O 2p": 98, "Y 4d": 1, "the rest": 1}, "shares_within_0.3_eV_of_the_conduction_band_bottom_percent": {"Y 4d": 57, "C 2p": 31, "O 2p": 9, "the rest": 3}, "shares_of_the_highest_filled_state_percent": {"O 2p": 98, "Y 4d": 1, "the rest": 1}, "shares_of_the_lowest_empty_state_percent": {"Y 4d": 59, "C 2p": 32, "O 2p": 7, "the rest": 3}}, "structure": {"cell": {"a": 7.419, "b": 10.017, "c": 6.859, "beta": 106.3}, "sites": [["Na", "4e", 0, 0.101, 0.25], ["Y", "4e", 0, 0.5795, 0.25], ["C", "8f", 0.2304, 0.3553, 0.2443], ["O", "8f", 0.0859, 0.3881, 0.0934], ["O", "8f", 0.1991, 0.0524, 0.6291], ["O", "8f", 0.2142, 0.2651, 0.7383]], "relaxed_in": "r²SCAN", "starting_structure": "a calculated one from the Alexandria database"}, "ground_state": {"method": "r²SCAN", "program": "our DFT code", "energy_above_hull_meV_per_atom": 8, "magnetic_order": "none"}, "run_times": {"this_property": ["Our DFT code, r²SCAN single point with density of states (20 atoms, 100 k-points, 900-point k-mesh for the density of states): 31 s on 16 vCPUs (AMD EPYC)."]}}